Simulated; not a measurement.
{"formula": "Hf4C2SeS", "space_group": "P-6m2", "property": "orbital make-up of the electronic states", "method": {"name": "r²SCAN, with Löwdin's projections of the states", "program": "our DFT code", "known_error": "In our tests on 61 crystals, our DFT code and VASP agreed within 0.05 eV on a centre and 1 point on a share nine times in ten, but another choice of orbitals often changes a share by 10 to 60% of itself, and typically moves a centre by 0.1 eV, or by 0.3 for an early metal's d and 0.7 for a metal's p."}, "notes": ["Our DFT code projects the states on free atoms' orbitals, made orthogonal by Löwdin's method, and our own script averages over energy, so counts and shares are approximate.", "A shell's centre is the mean energy of the middle 80% of its filled states, over all its element's atoms, and its marks are the means around their 10% and 90% points. Its count includes its share of the bonds, so a formally empty shell has one too.", "Energies are from the Fermi level, and states are counted down to −17 eV. A shell may have gaps between its marks, so its centre is a mean and needn't be a level. Weight in a distant band can pull a mark far out, and the centre too.", "Densities of states are of both spins, and are converged to about 5%, except beside narrow peaks and in dips. Those at the Fermi level are averaged over about 0.1 eV, so beside a steep edge they take in its tail.", "The rest of the states lies in shells that aren't named, such as most elements' outer s, or in no orbital, as between the atoms. Most metals' empty p shells aren't projected on, so their neighbours' counts and shares take in part of that weight.", "These states are calculated without spin–orbit coupling, which would split Hf 5d and Se 4p."], "structure": {"cell": {"a": 3.406, "c": 12.22}, "sites": [["Hf", "2g", 0, 0, 0.3525], ["Hf", "2h", "1/3", "2/3", 0.1584], ["C", "2i", "2/3", "1/3", 0.2554], ["Se", "1a", 0, 0, 0], ["S", "1d", "1/3", "2/3", 0.5]], "relaxed_in": "r²SCAN", "starting_structure": "a calculated one from the Open Quantum Materials Database"}, "values": {"filled_shells": {"Hf 5d": {"electrons_per_atom": 3.0, "centre_eV": null, "lower_mark_eV": null, "upper_mark_eV": -0.9}, "C 2p": {"electrons_per_atom": 3.4, "centre_eV": -4.11, "lower_mark_eV": -5.9, "upper_mark_eV": -3.2}, "Se 4p": {"electrons_per_atom": 4.5, "centre_eV": -5.18, "lower_mark_eV": -7.2, "upper_mark_eV": -2.8}, "S 3p": {"electrons_per_atom": 4.6, "centre_eV": -5.66, "lower_mark_eV": -7.4, "upper_mark_eV": -3.6}}, "states_at_the_fermi_level_per_eV_per_atom": 0.14, "mean_states_per_eV_per_atom_in_ranges_from_the_fermi_level": {"−1.5 to 0 eV": 0.23, "−0.3 to 0 eV": 0.13, "0 to 0.3 eV": 0.21, "0 to 1.5 eV": 0.32}, "shares_at_the_fermi_level_percent": {"Hf 5d": 87, "C 2p": 5, "Se 4p": 2, "S 3p": 2, "the rest": 5}, "states_at_the_fermi_level_per_eV_per_atom_of_its_element": {"Hf 5d": 0.24, "C 2p": 0.026, "Se 4p": 0.023, "S 3p": 0.02}}, "ground_state": {"method": "r²SCAN", "program": "our DFT code", "energy_above_hull_meV_per_atom": 2, "magnetic_order": "none"}, "notes_on_the_results": {"notes": ["Part of Hf 5d lies far down, among the s bands, which pull its lower mark down to −10.7 eV, and can pull its centre too, which comes out at −4.21 eV, so neither is given as a value.", "Within 1.5 eV of the Fermi level the density of states, per eV and atom and averaged over about 0.1 eV, is highest (0.41) at +0.55 eV. Within 1.5 eV of the Fermi level it is lowest (0.13) at −0.35 eV."]}, "run_times": {"this_property": ["Our DFT code, r²SCAN single point with density of states (8 atoms, 432 k-points, 2,904-point k-mesh for the density of states): 77 s on 4 vCPUs (AMD EPYC)."]}}